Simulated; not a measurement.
{"series": "Loss of Me from InMeₙF₃₋ₙ as a radical, in the gas", "what_changes": "the number of Me ligands, n", "about": "These values are gathered from the members' own records, and the series may have further members that aren't given here. A pair of members is compared in the methods that have both. The methods disagree on it if two put it in opposite orders, each by more than any stated margin, and it's otherwise too close to tell if one is within that margin. Signs are counted likewise. A percentage is null where the mean size is within the margin. Agreement between methods doesn't show that they're right.", "quantities": [{"quantity": "the reaction's enthalpy at 298 K, in kJ/mol", "methods_and_checks": ["Single points, in Gaussian bases, on PBE0-D3(BJ) structures, with shared vibrational and spin–orbit terms. CCSD(T) is in a triple-zeta basis, with MP2's correction to quadruple zeta. A member may never have been made. The check that follows covers only the members that are marked as within it. On 36 measured main-group bond enthalpies (nearly all to H, halogens or alkyls, and none of them to Ga or In), ωB97M-V is off by a mean of 10 kJ/mol (3.1%), and passes the marks that were set beforehand."], "members": [{"member": "InMeF2", "ωB97M-V": 270.8, "PBE0-D3(BJ)": 258.5, "r²SCAN-D4": 240.8, "ωB97M(2)": 270.3, "CCSD(T)": 269.3}, {"member": "InMe2F", "ωB97M-V": 265.6, "PBE0-D3(BJ)": 252.1, "r²SCAN-D4": 234.0, "ωB97M(2)": 265.5, "CCSD(T)": 260.6}, {"member": "InMe3", "ωB97M-V": 269.9, "PBE0-D3(BJ)": 256.8, "r²SCAN-D4": 239.1, "ωB97M(2)": 270.3, "CCSD(T)": 265.6}], "agreement": {"margin": 4.0, "all methods": {"on_each_member's_sign": {"agree": 3, "disagree": 0}, "on_each_pair's_order": {"agree": 2, "disagree": 0, "too_close_to_tell": 1}}, "PBE0-D3(BJ) against ωB97M-V": {"on_each_member's_sign": {"agree": 3, "disagree": 0}, "on_each_pair's_order": {"agree": 2, "disagree": 0, "too_close_to_tell": 1}, "mean_difference": -13.0, "mean_absolute_difference_as_percent_of_the_mean_size": 4.8, "mean_absolute_difference_in_changes_between_members_as_percent_of_their_mean_size": null}, "r²SCAN-D4 against ωB97M-V": {"on_each_member's_sign": {"agree": 3, "disagree": 0}, "on_each_pair's_order": {"agree": 2, "disagree": 0, "too_close_to_tell": 1}, "mean_difference": -30.8, "mean_absolute_difference_as_percent_of_the_mean_size": 11.5, "mean_absolute_difference_in_changes_between_members_as_percent_of_their_mean_size": null}, "ωB97M(2) against ωB97M-V": {"on_each_member's_sign": {"agree": 3, "disagree": 0}, "on_each_pair's_order": {"agree": 2, "disagree": 0, "too_close_to_tell": 1}, "mean_difference": -0.0667, "mean_absolute_difference_as_percent_of_the_mean_size": 0.1, "mean_absolute_difference_in_changes_between_members_as_percent_of_their_mean_size": null}, "CCSD(T) against ωB97M-V": {"on_each_member's_sign": {"agree": 3, "disagree": 0}, "on_each_pair's_order": {"agree": 2, "disagree": 0, "too_close_to_tell": 1}, "mean_difference": -3.6, "mean_absolute_difference_as_percent_of_the_mean_size": 1.3, "mean_absolute_difference_in_changes_between_members_as_percent_of_their_mean_size": null}}}, {"quantity": "the length of the bond that breaks, in Å", "methods_and_checks": ["Relaxed in PBE0-D3(BJ), in the DFT code. On 33 measured gas-phase bond lengths, PBE0-D3(BJ) is off by a mean of 0.009 Å (0.5%), and passes the marks that were set beforehand."], "members": [{"member": "InMeF2", "PBE0-D3(BJ)": 2.118}, {"member": "InMe2F", "PBE0-D3(BJ)": 2.132}, {"member": "InMe3", "PBE0-D3(BJ)": 2.166}]}]}